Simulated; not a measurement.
{"formula": "NiV2S4", "space_group": "C2/m", "property": "plasma frequency and Fermi velocity", "method": {"name": "r²SCAN", "program": "The DFT code and BoltzTraP2 26.3.1", "known_error": "In our tests on 28 metals, its plasma frequencies missed the measured ones by 13% in the median and were mostly too high, most of all in the magnets Fe and FeSn, at 1.7 and 2.6 times the measured."}, "notes": ["BoltzTraP2 interpolated the bands from 1352 irreducible k-points. The sums over the Fermi surface are at 300 K, without spin–orbit coupling. The plasma frequency is Drude's, unscreened. All electrons are taken to have one mean free path λ, which isn't calculated. Correlations that make electrons heavier are left out.", "These are the figures of the magnetic order that is given, and can change much with that order.", "The remaining notes are on the crystal's structure and ground state.", "Without a U, r²SCAN can turn an insulating sulfide or selenide with moments into a metal, as r²SCAN did GaV₄S₈ in our tests, though most such metals had no gap in HSE06 either.", "r²SCAN can give a metal moments that are too large, or that the real one lacks, and can choose the wrong order."], "caution": "Some of these results are doubtful; see the notes after them.", "values": {"plasma_frequency_eV": 1.15, "rms_fermi_velocity_1e5_m_per_s": 1.97, "resistivity_times_mean_free_path_1e-16_ohm_m2": 76.2, "lowest_plasma_frequency_eV": 0.77, "highest_plasma_frequency_eV": 1.62, "resistivity_times_mean_free_path_along_best_axis_1e-16_ohm_m2": 39.3, "resistivity_times_mean_free_path_along_worst_axis_1e-16_ohm_m2": 168, "spin_polarisation_of_current_percent": 100}, "structure": {"cell": {"a": 12.391, "b": 3.44, "c": 5.863, "beta": 115.77}, "sites": [["Ni", "2a", 0, 0, 0], ["V", "4i", 0.2623, 0, 0.2965], ["S", "4i", 0.1158, 0, 0.4475], ["S", "4i", 0.3655, 0, 0.0216]], "relaxed_in": "r²SCAN", "starting_structure": "a calculated one from the Materials Project"}, "ground_state": {"method": "r²SCAN", "program": "dft", "energy_above_hull_meV_per_atom": 10, "magnetic_order": "ferrimagnetic"}, "notes_on_the_results": {"notes": ["The plasma frequency is 1.62 eV at 3° from c, 0.88 along b and 0.77 at 3° from the normal to the bc plane, with a root mean square of 1.15.", "The resistivity times λ is 39.3 × 10⁻¹⁶ Ω m² at 2° from c, 126 along b and 168 at 2° from the normal to the bc plane, with a harmonic mean of 76.2.", "The mean plasma frequency is 1.15 eV for the majority spin and 0.01 eV for the minority spin, which add in squares. In these sums the two spins have 0.21 and 0.00 states per eV and atom. With one relaxation time, the current's spin polarisation is 100%, in favour of the majority spin.", "In this method it has few carriers, whose number rests on a slight overlap of the bands, so these figures are only rough."]}, "run_times": {"this_property": ["r²SCAN single point with band energies, 6 runs (7 atoms, 972 k-points, spin-polarised): from 31 s (bands at 520 k-points) to 1.9 min (bands at 320 k-points) on 16 vCPUs, summing to 5.5 min.", "BoltzTraP2, band interpolation and Boltzmann transport, 3 runs (7 atoms, 6 bands): from 5 s (176 irreducible k-points) to 11 s (1,352 irreducible k-points) on 4 vCPUs (AMD EPYC), summing to 22 s.", "Together these used 89 vCPU-minutes."]}}